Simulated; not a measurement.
{"material": "amorphous SiO₂/largely crystalline HfO₂ with an oxide layer of Tb, at 10.9×10¹⁴ cations/cm²", "family": "thinner and thicker dipole layers between amorphous silica and largely crystalline hafnia", "design": {"dopant": "Tb", "codopant": null, "share": 50, "cations": 12}, "added_cations_1e14_per_cm2": {"Tb": 10.88}, "method": "Learned potentials made this structure. NEP89 quenched the two films, and PET-MAD relaxed them, and then, with every mass set to 25 u, melted the middle of the stack at 5000 K, held it at 3200 K for 4.5 ps, cooled it to 1400 K in 9 ps and then to 100 K, and relaxed it. r²SCAN in our DFT code at 500 eV (PAW, Γ point, dipole correction) then relaxed it for up to 12 steps, towards 0.12 eV/Å. Atoms tagged 0 stayed where the potentials put them, and those tagged 2 moved as one body. The undoped stacks' and crystalline oxides' values were calculated beforehand in our DFT code, with the same PAW files. A threshold shift is the vacuum step of a blank, which is the same stack with a layer of HfO₂, less this stack's. The learned potential is poor for open 4f shells, so it melted Y in place of Tb, and only the DFT relaxation tells the two apart. There Tb is trivalent, with its 4f electrons held in the core, so their levels are left out of the gap. The blank's layer has as many cations as this one. What HSE06 adds to the blank is taken from a blank with eight. No cell was tested for whether bonds still join the silica to the hafnia.", "check_against_measurements": "At this dose the method failed its check. With La, Al and Y, mean shifts from the blank were 0.37 V off, where predicting no shift gives 0.29, though the three came out in the measured order. From the stack with no layer, which wasn't the check's zero, they were 0.20 V off. The measured values were interpolated or scaled from other doses, and the other elements and quantities are unchecked at this one. No measured shift was compared for Tb.", "limits": "There is no silicon channel, gate metal or fixed charge, and the layer was put at the interface by hand. The potentials have no explicit long-range electrostatics. PET-MAD's energies favour large dipoles more than r²SCAN's do, so it probably exaggerates differences between layers. The slab's free faces can set its gap. The melt's height is fixed by an assumed volume for each oxide, which the added thickness mostly repeats.", "note": "This is one small glass. Its step scatters from glass to glass by 0.6 to 1.2 V, depending on the layer, so only the mean of many is a prediction. A state's shares are as our DFT code divides it among the atoms, and another division would give other shares.", "caution": "Some of these results are doubtful; see the notes after them.", "zero_of_the_shifts": "The blank only adds HfO₂ to HfO₂, which should shift nothing, yet its vacuum step lies 0.41 ± 0.05 V from that of the stack with no layer, for an unknown cause. So the zero of these shifts is unsure by about that much, and those from the blank were mostly more negative than the measured ones.", "threshold_shift_of_all_cells_V": {"mean": -0.633, "standard_error": 0.089, "cells": 128, "mean_from_the_stack_with_no_layer": -0.223}, "r2SCAN": {"vacuum_step_hafnia_less_silica_eV": -0.551, "slab_gap_eV": 4.333, "highest_filled_state_shares": {"O": 0.95, "Si": 0.0, "Hf": 0.04, "Tb": 0.01}, "lowest_empty_state_shares": {"O": 0.68, "Si": 0.1, "Hf": 0.06, "Tb": 0.17}, "threshold_shift_V": -0.806, "largest_force_left_eV_per_angstrom": 0.097, "dopants": {"Tb": {"effective_coordination_number": 5.29, "oxygen_bond_angstrom": 2.264, "share_of_its_oxygens_on_Si": 0.32, "share_of_its_oxygens_on_Hf": 0.59}}, "Si_O_Si_bridges": 44, "oxygens_on_one_Si": 9, "O_O_bonds": 0}, "structure_from_the_learned_potentials": {"cell_angstrom": [10.5, 10.5, 31.0], "elements": "O Si O Si O O O Si Si Si Si O O O O O O O Si O O O O O O O O Si Si O O O Si Si Si Si O O O O O Si O Si Si O O Si O O O Si Si Si O O Si O O O O O O O O O O Si Si O O Si O O O O Hf O Hf O Hf O O O O O O O Hf O O O O Hf O Hf Hf Hf Hf Hf O O O O O O O O Hf Hf O O O O O O O O Hf Hf O O Hf O Hf O O Hf O Hf O Hf O O Hf O Hf O Hf Hf O Hf O O Tb Tb O O O Tb O O Tb Tb O Tb Tb O Tb O O Tb O Tb O Tb O O O O O Tb O O", "tags": "111000110111011110001100110111010010110011110001111000000001000001000001122112111111121221121221221122221211112111222112122222222112112122121122111111111111111111111111111111", "positions_angstrom": [[9.193, 4.562, 14.157], [7.834, 0.033, 16.667], [6.862, 2.598, 10.128], [8.991, 2.382, 6.591], [5.299, 9.043, 7.49], [9.316, 6.219, 5.505], [1.933, 0.009, 13.456], [8.586, 0.509, 11.824], [4.609, 7.704, 8.073], [1.585, 4.788, 11.331], [3.905, 2.922, 12.062], [10.126, 0.569, 12.362], [9.418, 9.768, 7.852], [7.76, 1.838, 12.513], [6.875, 5.633, 9.855], [1.461, 6.409, 11.287], [4.251, 5.169, 9.862], [3.86, 3.095, 8.378], [1.38, 1.75, 6.95], [6.755, 5.609, 5.497], [2.943, 4.338, 12.207], [4.914, 7.631, 9.665], [10.026, 8.776, 5.504], [5.055, 3.831, 6.238], [5.473, 3.435, 12.032], [8.656, 0.792, 10.219], [8.08, 2.36, 7.944], [5.426, 6.196, 10.33], [9.362, 4.944, 12.568], [9.576, 6.596, 12.496], [10.437, 7.407, 7.702], [3.398, 2.077, 10.756], [5.292, 5.45, 6.171], [2.692, 6.386, 6.522], [2.694, 0.98, 9.73], [8.342, 5.941, 9.13], [5.362, 6.496, 11.912], [9.633, 5.865, 10.14], [0.071, 2.704, 6.863], [8.96, 0.892, 5.886], [1.847, 4.182, 9.865], [1.026, 10.184, 12.166], [8.009, 4.32, 11.911], [0.029, 7.24, 11.248], [9.948, 10.167, 6.354], [8.339, 5.241, 7.69], [8.464, 3.611, 5.672], [7.592, 1.488, 9.205], [7.898, 9.645, 12.288], [0.515, 8.599, 12.392], [3.75, 2.17, 13.425], [4.161, 2.634, 6.856], [5.199, 0.071, 8.005], [8.218, 5.172, 6.071], [0.951, 0.298, 6.351], [2.693, 2.35, 6.184], [10.4, 7.28, 6.072], [2.547, 5.174, 7.615], [3.906, 0.121, 8.983], [10.355, 8.434, 10.118], [8.208, 7.57, 8.971], [5.4, 6.366, 7.538], [3.919, 6.022, 5.487], [6.625, 0.3, 8.712], [1.715, 1.569, 8.513], [1.772, 0.054, 10.739], [4.995, 1.237, 6.879], [9.597, 8.398, 8.702], [3.162, 4.442, 8.942], [3.12, 7.67, 7.416], [1.366, 6.71, 5.67], [7.004, 3.081, 11.654], [0.246, 2.626, 21.758], [1.811, 9.664, 25.508], [1.812, 6.166, 25.513], [10.496, 0.954, 19.657], [6.463, 4.356, 21.41], [1.81, 2.664, 25.509], [6.155, 6.352, 18.774], [8.063, 5.776, 21.483], [4.372, 0.864, 21.37], [2.597, 7.577, 20.497], [2.55, 4.242, 19.407], [6.49, 4.43, 19.42], [1.996, 9.959, 18.551], [4.216, 4.417, 23.499], [7.9, 7.484, 19.549], [9.466, 4.422, 23.498], [2.962, 7.915, 25.084], [5.568, 9.661, 21.821], [8.078, 3.046, 21.521], [9.47, 7.914, 23.499], [0.36, 9.251, 15.815], [2.959, 0.915, 25.081], [6.737, 0.917, 23.696], [3.437, 4.137, 17.615], [0.376, 9.664, 23.979], [5.627, 6.166, 23.983], [4.36, 8.004, 21.357], [9.078, 7.727, 21.26], [9.463, 0.921, 23.496], [1.491, 4.417, 23.694], [9.503, 9.668, 25.447], [9.501, 2.669, 25.449], [5.384, 6.153, 21.753], [9.504, 6.166, 25.455], [4.938, 0.365, 19.49], [0.146, 6.176, 21.773], [3.485, 0.818, 18.144], [9.553, 4.394, 21.448], [6.741, 4.418, 23.693], [5.283, 7.987, 19.557], [2.833, 1.567, 20.29], [4.32, 8.2, 13.96], [4.213, 0.916, 23.499], [7.064, 6.166, 25.512], [4.254, 9.667, 25.457], [9.422, 6.776, 15.642], [9.115, 0.968, 21.198], [8.208, 0.917, 25.081], [3.077, 0.262, 16.217], [4.254, 6.164, 25.452], [8.213, 7.915, 25.083], [1.496, 7.916, 23.693], [2.959, 4.414, 25.083], [7.06, 2.668, 25.51], [6.744, 7.915, 23.695], [5.623, 2.667, 23.983], [7.062, 9.665, 25.509], [1.499, 9.359, 20.403], [8.268, 9.594, 21.214], [5.624, 9.665, 23.984], [0.179, 9.752, 21.849], [10.49, 7.97, 19.77], [0.374, 2.667, 23.98], [4.513, 5.736, 17.834], [8.211, 4.417, 25.082], [1.488, 0.916, 23.692], [1.222, 2.631, 19.807], [0.376, 6.167, 23.983], [5.399, 2.65, 21.819], [7.475, 5.659, 15.373], [4.218, 7.922, 23.502], [4.25, 2.666, 25.451], [2.375, 1.94, 14.988], [8.763, 2.342, 14.926], [4.635, 2.574, 17.693], [8.608, 9.48, 17.64], [2.044, 6.767, 14.64], [0.722, 5.478, 15.618], [6.386, 0.299, 17.301], [7.414, 7.405, 14.156], [6.91, 2.502, 18.07], [2.442, 8.949, 14.93], [5.642, 5.355, 14.845], [9.384, 7.45, 17.746], [9.323, 8.542, 14.257], [3.087, 9.743, 21.558], [3.965, 6.012, 13.799], [7.287, 6.542, 17.18], [0.764, 6.177, 17.631], [1.324, 6.035, 19.702], [0.27, 1.963, 15.415], [0.283, 0.452, 17.226], [1.873, 2.152, 17.857], [6.125, 8.349, 12.859], [8.667, 1.435, 16.994], [7.723, 1.217, 19.746], [8.077, 10.363, 15.076], [7.641, 3.742, 16.228], [0.271, 4.212, 12.113], [6.857, 9.688, 19.479], [2.561, 4.102, 15.808], [10.391, 4.229, 19.648]]}, "structure_after_r2SCAN": {"cell_angstrom": [10.5, 10.5, 31.0], "elements": "O Si O Si O O O Si Si Si Si O O O O O O O Si O O O O O O O O Si Si O O O Si Si Si Si O O O O O Si O Si Si O O Si O O O Si Si Si O O Si O O O O O O O O O O Si Si O O Si O O O O Hf O Hf O Hf O O O O O O O Hf O O O O Hf O Hf Hf Hf Hf Hf O O O O O O O O Hf Hf O O O O O O O O Hf Hf O O Hf O Hf O O Hf O Hf O Hf O O Hf O Hf O Hf Hf O Hf O O Tb Tb O O O Tb O O Tb Tb O Tb Tb O Tb O O Tb O Tb O Tb O O O O O Tb O O", "tags": "111000110111011110001100110111010010110011110001111000000001000001000001122112111111121221121221221122221211112111222112122222222112112122121122111111111111111111111111111111", "positions_angstrom": [[9.187, 4.3, 14.061], [7.733, -0.294, 16.481], [6.817, 2.544, 10.099], [8.991, 2.382, 6.591], [5.299, 9.043, 7.49], [9.316, 6.219, 5.505], [1.903, -0.16, 13.409], [8.566, 0.39, 11.737], [4.609, 7.704, 8.073], [1.593, 4.68, 11.306], [3.899, 2.796, 12.055], [10.093, 0.434, 12.316], [9.418, 9.768, 7.852], [7.735, 1.714, 12.444], [6.875, 5.634, 9.841], [1.469, 6.297, 11.253], [4.241, 5.167, 9.866], [3.86, 3.095, 8.378], [1.38, 1.75, 6.95], [6.755, 5.609, 5.497], [2.925, 4.197, 12.19], [4.903, 7.621, 9.66], [10.026, 8.776, 5.504], [5.055, 3.831, 6.238], [5.455, 3.351, 12.023], [8.695, 0.782, 10.16], [8.08, 2.36, 7.944], [5.424, 6.191, 10.324], [9.36, 4.781, 12.515], [9.604, 6.425, 12.467], [10.437, 7.407, 7.702], [3.377, 2.008, 10.734], [5.292, 5.45, 6.171], [2.692, 6.386, 6.522], [2.665, 0.929, 9.721], [8.342, 5.941, 9.13], [5.352, 6.455, 11.903], [9.649, 5.849, 10.105], [0.071, 2.704, 6.863], [8.96, 0.892, 5.886], [1.848, 4.11, 9.83], [0.992, 10.05, 12.12], [8.002, 4.221, 11.822], [0.022, 7.11, 11.19], [9.948, 10.167, 6.354], [8.339, 5.241, 7.69], [8.464, 3.611, 5.672], [7.598, 1.473, 9.188], [7.858, 9.519, 12.11], [0.504, 8.455, 12.353], [3.785, 1.978, 13.374], [4.161, 2.634, 6.856], [5.199, 0.071, 8.005], [8.218, 5.172, 6.071], [0.951, 0.298, 6.351], [2.693, 2.35, 6.184], [10.4, 7.28, 6.072], [2.547, 5.174, 7.615], [3.906, 0.121, 8.983], [10.374, 8.369, 10.104], [8.208, 7.57, 8.971], [5.4, 6.366, 7.538], [3.919, 6.022, 5.487], [6.625, 0.3, 8.712], [1.715, 1.569, 8.513], [1.748, -0.029, 10.704], [4.995, 1.237, 6.879], [9.597, 8.398, 8.702], [3.162, 4.442, 8.942], [3.12, 7.67, 7.416], [1.366, 6.71, 5.67], [6.977, 2.987, 11.627], [0.215, 2.284, 21.574], [1.765, 9.313, 25.321], [1.766, 5.815, 25.326], [10.485, 0.592, 19.484], [6.405, 4.004, 21.24], [1.764, 2.313, 25.322], [6.11, 6.029, 18.658], [8.015, 5.424, 21.31], [4.335, 0.527, 21.197], [2.551, 7.246, 20.333], [2.517, 3.893, 19.272], [6.429, 4.087, 19.256], [1.984, 9.63, 18.386], [4.17, 4.066, 23.312], [7.844, 7.155, 19.417], [9.42, 4.071, 23.311], [2.916, 7.564, 24.897], [5.532, 9.317, 21.629], [8.031, 2.693, 21.356], [9.424, 7.563, 23.312], [0.271, 8.947, 15.746], [2.913, 0.564, 24.894], [6.691, 0.566, 23.508], [3.414, 3.844, 17.485], [0.33, 9.313, 23.792], [5.581, 5.815, 23.796], [4.311, 7.668, 21.173], [9.036, 7.382, 21.102], [9.417, 0.57, 23.309], [1.445, 4.066, 23.507], [9.457, 9.317, 25.26], [9.455, 2.318, 25.262], [5.342, 5.809, 21.537], [9.458, 5.815, 25.268], [4.947, 0.098, 19.324], [0.097, 5.821, 21.588], [3.465, 0.5, 18.007], [9.495, 4.041, 21.263], [6.695, 4.067, 23.506], [5.217, 7.678, 19.372], [2.805, 1.242, 20.121], [4.291, 7.973, 14.014], [4.167, 0.565, 23.312], [7.018, 5.815, 25.325], [4.208, 9.316, 25.27], [9.376, 6.473, 15.512], [9.09, 0.622, 21.027], [8.162, 0.566, 24.894], [3.081, -0.057, 16.091], [4.208, 5.813, 25.265], [8.167, 7.564, 24.896], [1.45, 7.565, 23.506], [2.913, 4.063, 24.896], [7.014, 2.317, 25.323], [6.698, 7.564, 23.508], [5.577, 2.316, 23.796], [7.016, 9.314, 25.322], [1.461, 9.028, 20.222], [8.24, 9.257, 21.055], [5.578, 9.314, 23.797], [0.15, 9.423, 21.673], [10.442, 7.65, 19.611], [0.328, 2.316, 23.793], [4.46, 5.452, 17.706], [8.165, 4.066, 24.895], [1.442, 0.564, 23.505], [1.19, 2.296, 19.646], [0.33, 5.816, 23.796], [5.353, 2.301, 21.637], [7.446, 5.365, 15.272], [4.172, 7.571, 23.315], [4.204, 2.315, 25.264], [2.387, 1.675, 14.949], [8.733, 2.057, 14.788], [4.576, 2.264, 17.505], [8.483, 9.155, 17.468], [1.981, 6.49, 14.52], [0.684, 5.136, 15.475], [6.286, 0.002, 17.095], [7.368, 7.128, 14.053], [6.843, 2.179, 17.916], [2.369, 8.677, 14.851], [5.61, 5.038, 14.796], [9.336, 7.147, 17.609], [9.317, 8.241, 14.163], [3.057, 9.407, 21.358], [3.972, 5.807, 13.749], [7.234, 6.229, 17.065], [0.732, 5.859, 17.476], [1.281, 5.693, 19.552], [0.242, 1.713, 15.31], [0.216, 0.179, 17.117], [1.837, 1.823, 17.684], [6.097, 8.297, 12.93], [8.591, 1.092, 16.803], [7.738, 0.886, 19.557], [7.959, 10.021, 14.888], [7.644, 3.452, 16.108], [0.261, 4.07, 12.018], [6.826, 9.352, 19.318], [2.559, 3.843, 15.683], [10.334, 3.865, 19.461]]}, "notes_on_the_results": {"known_limit": "Where our DFT code holds a lanthanide's 4f shell in the core, it uses pslibrary's PAW files with an added f projector. That projector was set by agreement with VASP, so a repeat in VASP isn't wholly independent. "}, "run_times": ["melt and quench of 2 cells with the learned potential PET-MAD, 64 runs (174 atoms): 2,714 to 5,619 s each on 4 vCPUs (AMD EPYC, Intel Xeon).", "r²SCAN relaxation in our DFT code, 128 runs (174 atoms): 144 to 793 s each on 16 vCPUs (AMD EPYC, Intel Xeon).", "HSE06 single point in our DFT code, 4 runs (174 atoms): 538 to 1,112 s each on 16 vCPUs (AMD EPYC, Intel Xeon)."]}